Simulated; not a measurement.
{"series": "Knocking atoms off bare monoclinic HfO₂(-111), then modified (O replaced by 2 Cl: 7 in the cell, or 5.3 per nm²), along the normal", "what_changes": "the kicked atoms", "about": "These values are gathered from the members' own records, and the series may have further members that aren't given here. A pair of members is compared in the methods that have both. The methods disagree on it if two put it in opposite orders, each by more than any stated margin, and it's otherwise too close to tell if one is within that margin. Signs are counted likewise. A percentage is null where the mean size is within the margin. Agreement between methods doesn't show that they're right.", "quantities": [{"quantity": "the least kick that takes it off, in eV", "methods_and_checks": ["Molecular dynamics in r²SCAN in VASP, on few k-points, with each threshold found to within 3%. Where surfaces are compared, each has one site, chosen for its few bonds to the host, and beside a foreign atom if any is. It needn't be the easiest site. A group's atoms all get the same velocity, and the threshold for a recoil of just one of them could be quite different. A sample was searched again in other functionals. Three thresholds in r²SCAN were checked against electron-beam damage. A threshold's largest part is the energy to free an atom, which was checked by 24 elements' cohesive energies, without zero-point or spin–orbit terms. In r²SCAN those are a mean of 0.36 eV (6%) off, and the differences between elements 0.51 eV (25%), of which 94% have the right sign. The three thresholds meet the marks that were set beforehand, and those differences miss theirs, of 20%. Neither check has a surface of this sort, so it's unchecked."], "members": [{"member": "HfCl₂ from atom 91, with 6 bonds to Hf and O", "note": "HfCl₂O leaves. It probably has to squeeze past another atom. Its own record lists doubts.", "r²SCAN": 19.1}, {"member": "HfCl₃ from atom 96, with 3 bonds to Cl", "note": "HfCl₄ leaves. Its own record lists doubts.", "r²SCAN": 1.62}]}, {"quantity": "the frozen removal energy, in eV", "methods_and_checks": ["In VASP, on few k-points. The energy to take the kicked atoms far away with every atom frozen, theirs and the slab's, as single points on the r²SCAN structure. The slab and the free atoms are each neutral, and each the lowest that a few starting spins led to. The other methods start from r²SCAN's electronic states, and only rVV10 has long-range dispersion. Nothing relaxes, so it's more than a desorption energy. It can't be measured."], "members": [{"member": "HfCl₂ from atom 91, with 6 bonds to Hf and O", "note": "Its own record lists doubts.", "r²SCAN": 18.16, "r²SCAN+rVV10": 18.86, "PBEsol": 18.01, "RPBE": 15.23, "HSE06": 17.88}, {"member": "HfCl₃ from atom 96, with 3 bonds to Cl", "note": "Its own record lists doubts.", "r²SCAN": 6.36, "r²SCAN+rVV10": 6.7, "PBEsol": 6.22, "RPBE": 5.26, "HSE06": 6.36}], "agreement": {"margin": 0.1, "all methods": {"on_each_member's_sign": {"agree": 2, "disagree": 0}, "on_each_pair's_order": {"agree": 1, "disagree": 0}}, "r²SCAN+rVV10 against r²SCAN": {"on_each_member's_sign": {"agree": 2, "disagree": 0}, "on_each_pair's_order": {"agree": 1, "disagree": 0}, "mean_difference": 0.52, "mean_absolute_difference_as_percent_of_the_mean_size": 4.2, "mean_absolute_difference_in_changes_between_members_as_percent_of_their_mean_size": 3.1}, "PBEsol against r²SCAN": {"on_each_member's_sign": {"agree": 2, "disagree": 0}, "on_each_pair's_order": {"agree": 1, "disagree": 0}, "mean_difference": -0.145, "mean_absolute_difference_as_percent_of_the_mean_size": 1.2, "mean_absolute_difference_in_changes_between_members_as_percent_of_their_mean_size": 0.1}, "RPBE against r²SCAN": {"on_each_member's_sign": {"agree": 2, "disagree": 0}, "on_each_pair's_order": {"agree": 1, "disagree": 0}, "mean_difference": -2.02, "mean_absolute_difference_as_percent_of_the_mean_size": 16.4, "mean_absolute_difference_in_changes_between_members_as_percent_of_their_mean_size": 15.5}, "HSE06 against r²SCAN": {"on_each_member's_sign": {"agree": 2, "disagree": 0}, "on_each_pair's_order": {"agree": 1, "disagree": 0}, "mean_difference": -0.14, "mean_absolute_difference_as_percent_of_the_mean_size": 1.1, "mean_absolute_difference_in_changes_between_members_as_percent_of_their_mean_size": 2.4}}}]}